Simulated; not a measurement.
{"material": "amorphous SiO₂/largely crystalline HfO₂ with an oxide layer of 50% Ge and 50% Zr", "family": "dipole layers between amorphous silica and largely crystalline hafnia", "design": {"dopant": "Ge", "codopant": "Zr", "share": 50}, "added_cations_1e14_per_cm2": {"Ge": 3.63, "Zr": 3.63}, "method": "Learned potentials made this structure. NEP89 quenched the two films, and PET-MAD relaxed them, and then, with every mass set to 25 u, melted the middle of the stack at 5000 K, held it at 3200 K for 4.5 ps, cooled it to 1400 K in 9 ps and then to 100 K, and relaxed it. r²SCAN at 500 eV (PAW, Γ point, dipole correction) then relaxed it for up to 12 steps, towards 0.12 eV/Å. Atoms tagged 0 stayed where the potentials put them, and those tagged 2 moved as one body. The undoped stacks' and crystalline oxides' values were calculated beforehand in the DFT code, with the same PAW files. A threshold shift is the vacuum step of a blank, which is the same stack with a layer of HfO₂, less this stack's.", "check_against_measurements": "This method missed its check: for six elements, differences between mean shifts were 0.32 V off, where 0.25 was allowed and predicting no change gives 0.44. That supports a large change's direction, and not its size. The other quantities are unchecked. No measured shift was compared for Ge. No measured shift was compared for Zr.", "limits": "There is no silicon channel, gate metal or fixed charge, and the layer was put at the interface by hand. The potentials have no explicit long-range electrostatics. PET-MAD's energies favour large dipoles more than r²SCAN's do, so it probably exaggerates differences between layers. The slab's free faces can set its gap. The melt's height is fixed by an assumed volume for each oxide, which the added thickness mostly repeats.", "note": "This is one small glass. Its step scatters from glass to glass by 0.6 to 1.2 V, depending on the layer, so only the mean of many is a prediction. A state's shares are as the DFT code divides it among the atoms, and another division would give other shares.", "zero_of_the_shifts": "The blank only adds HfO₂ to HfO₂, which should shift nothing, yet its vacuum step lies 0.26 ± 0.05 V from that of the stack with no layer, for an unknown cause. So the zero of these shifts is unsure by about that much, and those from the blank were mostly more negative than the measured ones. This layer's mean shift is negative from the blank and positive from the stack with no layer, so the calculation doesn't show which way it moves a threshold.", "threshold_shift_of_all_cells_V": {"mean": -0.046, "standard_error": 0.062, "cells": 127, "mean_from_the_stack_with_no_layer": 0.218}, "r2SCAN": {"vacuum_step_hafnia_less_silica_eV": -1.134, "slab_gap_eV": 4.052, "highest_filled_state_shares": {"Si": 0.0, "O": 0.95, "Hf": 0.03, "Ge": 0.01, "Zr": 0.01}, "lowest_empty_state_shares": {"Si": 0.0, "O": 0.44, "Hf": 0.42, "Ge": 0.1, "Zr": 0.04}, "threshold_shift_V": -0.644, "largest_force_left_eV_per_angstrom": 0.083, "dopants": {"Ge": {"effective_coordination_number": 4.13, "oxygen_bond_angstrom": 1.779, "share_of_its_oxygens_on_Si": 0.18, "share_of_its_oxygens_on_Hf": 0.76}, "Zr": {"effective_coordination_number": 5.48, "oxygen_bond_angstrom": 2.091, "share_of_its_oxygens_on_Si": 0.29, "share_of_its_oxygens_on_Hf": 0.65}}, "Si_O_Si_bridges": 44, "oxygens_on_one_Si": 8, "O_O_bonds": 0}, "structure_from_the_learned_potentials": {"cell_angstrom": [10.5, 10.5, 29.0], "elements": "Si O O Si O O O O O O O O O O Si O O O O Si O Si O Si O O O Si O O Si O Si Si O O O O O Si O O Si Si Si Si Si O O O O O O Si Si O O O Si Si Si Si O O O O O O Si Si O O O O O Hf O O Hf Hf O O O Hf Hf O Hf O Hf O O Hf O O O O O O O O O O Hf Hf O Hf O Hf Hf Hf O O Hf O O O O O O O O Hf O O O O O O Hf O O Hf O Hf Hf O Hf O Hf Hf Hf O O O Ge O Ge Zr O Zr Zr O O O O O O Ge Ge O O O O O O Zr O O", "tags": "011000001100101101111111010100100110011011101011111001101100001100000110122221121212221222111222221221211121111121112211121121211222111122212122111111111111111111111111", "positions_angstrom": [[5.218, 5.362, 7.904], [1.898, 6.47, 11.309], [8.44, 3.887, 9.288], [4.324, 3.213, 6.015], [1.137, 1.319, 5.831], [6.629, 0.207, 6.033], [0.399, 10.289, 7.985], [4.559, 6.758, 7.345], [2.352, 4.262, 9.978], [2.584, 0.789, 12.379], [2.836, 3.386, 5.373], [2.194, 7.564, 6.561], [0.982, 8.252, 9.739], [7.838, 1.337, 8.151], [1.974, 2.835, 9.315], [10.112, 5.936, 9.967], [4.456, 1.588, 6.144], [9.1, 9.157, 9.789], [7.813, 6.573, 9.036], [7.246, 10.458, 13.287], [5.441, 5.64, 9.475], [4.715, 9.514, 9.289], [4.413, 10.274, 10.688], [6.171, 2.557, 11.758], [0.028, 6.51, 5.412], [8.394, 9.726, 12.377], [10.154, 7.907, 7.566], [0.541, 7.031, 10.707], [5.563, 3.87, 5.139], [4.366, 4.037, 7.438], [10.279, 1.6, 11.164], [4.326, 9.26, 6.192], [7.028, 4.199, 5.841], [8.944, 5.407, 8.943], [10.172, 7.893, 11.899], [3.38, 8.829, 8.557], [7.637, 2.713, 6.049], [5.81, 8.308, 9.652], [4.571, 2.276, 11.907], [1.472, 2.885, 6.11], [6.242, 6.176, 13.839], [8.796, 5.539, 13.191], [6.483, 6.831, 9.94], [0.607, 7.782, 6.243], [2.103, 4.856, 11.494], [0.201, 0.11, 6.364], [9.533, 9.358, 11.354], [6.618, 3.992, 12.383], [10.378, 2.009, 12.726], [6.814, 1.299, 12.528], [6.962, 6.51, 11.448], [1.792, 2.91, 7.701], [9.182, 0.542, 6.052], [7.234, 5.488, 12.725], [7.902, 2.352, 9.444], [9.522, 5.233, 7.462], [6.451, 2.482, 10.158], [3.058, 1.731, 9.799], [10.381, 8.952, 8.798], [7.81, 1.194, 6.549], [5.103, 0.162, 6.585], [3.623, 8.076, 7.132], [0.73, 4.317, 12.112], [8.78, 1.615, 10.585], [5.194, 0.178, 8.193], [0.514, 9.245, 5.528], [6.644, 5.122, 7.136], [0.252, 3.848, 5.636], [9.777, 5.136, 5.875], [3.631, 1.116, 11.194], [3.372, 4.634, 12.451], [8.309, 4.967, 5.153], [3.481, 5.11, 15.522], [5.39, 8.454, 22.036], [5.391, 5.735, 21.852], [1.893, 6.99, 23.434], [1.892, 5.736, 21.852], [6.752, 5.057, 16.626], [0.498, 9.806, 16.546], [5.388, 1.734, 23.425], [7.171, 10.347, 19.96], [3.638, 0.441, 23.79], [3.713, 9.754, 20.139], [7.139, 9.572, 22.322], [0.14, 4.327, 22.339], [1.887, 3.209, 22.043], [3.722, 8.482, 18.344], [7.137, 2.882, 23.859], [8.887, 1.734, 23.428], [8.89, 3.213, 22.047], [10.459, 7.034, 19.861], [3.87, 1.152, 16.435], [4.734, 10.358, 17.797], [7.139, 8.136, 23.856], [1.883, 0.486, 21.838], [8.894, 5.741, 21.858], [8.887, 0.487, 21.839], [1.892, 8.456, 22.035], [0.84, 1.873, 18.765], [0.138, 2.881, 23.861], [5.388, 0.484, 21.838], [2.98, 7.19, 17.041], [3.64, 4.324, 22.332], [1.886, 0.517, 19.699], [0.364, 4.403, 20.241], [5.563, 6.115, 19.822], [3.641, 8.138, 23.854], [1.713, 6.018, 19.856], [7.2, 3.774, 18.133], [10.5, 3.668, 18.353], [8.676, 3.09, 14.385], [3.452, 7.114, 19.831], [5.391, 6.988, 23.434], [0.187, 10.499, 11.326], [3.316, 2.705, 17.466], [8.829, 2.519, 19.061], [7.137, 0.44, 23.795], [3.643, 5.693, 23.807], [10.266, 1.116, 15.59], [2.268, 0.321, 15.609], [7.764, 0.344, 14.757], [3.641, 9.573, 22.318], [5.711, 2.405, 18.861], [5.417, 7.365, 18.197], [7.141, 5.693, 23.812], [0.383, 9.453, 14.232], [8.891, 8.459, 22.044], [0.151, 10.099, 20.26], [9.025, 0.561, 19.464], [5.39, 3.208, 22.04], [0.148, 5.694, 23.815], [1.887, 1.734, 23.426], [3.549, 1.796, 19.923], [5.314, 0.585, 19.678], [5.084, 6.073, 16.562], [0.344, 7.744, 16.153], [0.142, 9.575, 22.32], [0.135, 0.44, 23.795], [8.893, 6.991, 23.44], [10.051, 7.604, 14.196], [7.14, 4.327, 22.337], [1.606, 5.076, 18.12], [3.638, 2.882, 23.856], [0.145, 8.137, 23.854], [6.511, 7.858, 14.402], [5.366, 7.843, 15.666], [8.883, 6.254, 19.945], [1.2, 0.828, 13.835], [0.748, 5.973, 14.299], [10.331, 4.059, 13.923], [3.564, 3.627, 14.145], [6.127, 9.284, 13.429], [7.378, 7.112, 19.998], [6.873, 4.541, 20.151], [1.769, 2.891, 14.324], [0.598, 2.34, 10.01], [4.636, 2.12, 14.938], [8.582, 1.739, 15.461], [4.056, 3.292, 18.982], [4.991, 4.77, 18.303], [7.685, 2.291, 16.823], [8.225, 7.919, 14.741], [8.891, 5.102, 18.566], [9.51, 10.159, 17.765], [1.96, 9.734, 18.054], [1.534, 5.916, 16.231], [3.503, 4.478, 20.221], [0.16, 4.28, 16.261]]}, "structure_after_r2SCAN": {"cell_angstrom": [10.5, 10.5, 29.0], "elements": "Si O O Si O O O O O O O O O O Si O O O O Si O Si O Si O O O Si O O Si O Si Si O O O O O Si O O Si Si Si Si Si O O O O O O Si Si O O O Si Si Si Si O O O O O O Si Si O O O O O Hf O O Hf Hf O O O Hf Hf O Hf O Hf O O Hf O O O O O O O O O O Hf Hf O Hf O Hf Hf Hf O O Hf O O O O O O O O Hf O O O O O O Hf O O Hf O Hf Hf O Hf O Hf Hf Hf O O O Ge O Ge Zr O Zr Zr O O O O O O Ge Ge O O O O O O Zr O O", "tags": "011000001100101101111111010100100110011011101011111001101100001100000110122221121212221222111222221221211121111121112211121121211222111122212122111111111111111111111111", "positions_angstrom": [[5.218, 5.362, 7.904], [1.767, 6.417, 11.346], [8.351, 3.895, 9.266], [4.324, 3.213, 6.015], [1.137, 1.319, 5.831], [6.629, 0.207, 6.033], [0.399, 10.289, 7.985], [4.559, 6.758, 7.345], [2.214, 4.21, 9.971], [2.434, 0.708, 12.312], [2.836, 3.386, 5.373], [2.194, 7.564, 6.561], [0.948, 8.249, 9.772], [7.838, 1.337, 8.151], [1.871, 2.781, 9.31], [10.061, 5.911, 9.933], [4.456, 1.588, 6.144], [9.051, 9.155, 9.713], [7.774, 6.58, 9.029], [6.985, 10.355, 13.119], [5.416, 5.633, 9.474], [4.706, 9.517, 9.284], [4.36, 10.257, 10.68], [6.01, 2.524, 11.656], [0.028, 6.51, 5.412], [8.135, 9.625, 12.215], [10.154, 7.907, 7.566], [0.451, 7.012, 10.699], [5.563, 3.87, 5.139], [4.366, 4.037, 7.438], [10.129, 1.569, 11.129], [4.326, 9.26, 6.192], [7.028, 4.199, 5.841], [8.887, 5.4, 8.92], [9.996, 7.835, 11.835], [3.38, 8.829, 8.557], [7.637, 2.713, 6.049], [5.8, 8.317, 9.646], [4.41, 2.257, 11.848], [1.472, 2.885, 6.11], [6.001, 6.083, 13.753], [8.616, 5.484, 13.194], [6.445, 6.834, 9.933], [0.607, 7.782, 6.243], [1.938, 4.792, 11.486], [0.201, 0.11, 6.364], [9.37, 9.301, 11.305], [6.486, 3.944, 12.283], [10.186, 1.962, 12.691], [6.615, 1.219, 12.371], [6.895, 6.509, 11.445], [1.792, 2.91, 7.701], [9.182, 0.542, 6.052], [7.067, 5.429, 12.687], [7.797, 2.367, 9.418], [9.522, 5.233, 7.462], [6.312, 2.492, 10.056], [2.94, 1.657, 9.763], [10.381, 8.952, 8.798], [7.81, 1.194, 6.549], [5.103, 0.162, 6.585], [3.623, 8.076, 7.132], [0.565, 4.216, 12.061], [8.631, 1.628, 10.583], [5.194, 0.178, 8.193], [0.514, 9.245, 5.528], [6.644, 5.122, 7.136], [0.252, 3.848, 5.636], [9.777, 5.136, 5.875], [3.503, 1.055, 11.162], [3.211, 4.547, 12.422], [8.309, 4.967, 5.153], [3.266, 4.932, 15.388], [5.082, 8.293, 21.826], [5.083, 5.574, 21.642], [1.585, 6.828, 23.224], [1.584, 5.575, 21.642], [6.522, 4.937, 16.457], [0.195, 9.637, 16.383], [5.08, 1.573, 23.215], [6.868, 10.206, 19.752], [3.33, 0.28, 23.58], [3.421, 9.607, 19.937], [6.831, 9.411, 22.112], [-0.168, 4.166, 22.13], [1.579, 3.048, 21.833], [3.457, 8.332, 18.149], [6.829, 2.72, 23.65], [8.579, 1.573, 23.218], [8.582, 3.051, 21.837], [10.15, 6.872, 19.677], [3.584, 0.964, 16.267], [4.457, 10.196, 17.613], [6.831, 7.975, 23.646], [1.575, 0.324, 21.629], [8.586, 5.579, 21.648], [8.579, 0.326, 21.629], [1.584, 8.295, 21.826], [0.56, 1.704, 18.549], [-0.17, 2.72, 23.651], [5.08, 0.322, 21.628], [2.717, 7.068, 16.828], [3.332, 4.163, 22.122], [1.584, 0.346, 19.498], [0.086, 4.236, 20.032], [5.25, 5.943, 19.618], [3.334, 7.976, 23.645], [1.409, 5.877, 19.66], [6.922, 3.61, 17.941], [10.234, 3.502, 18.16], [8.408, 2.99, 14.265], [3.142, 6.969, 19.627], [5.083, 6.827, 23.225], [0.013, 10.458, 11.375], [3.028, 2.545, 17.247], [8.551, 2.364, 18.845], [6.829, 0.278, 23.585], [3.335, 5.531, 23.597], [9.993, 0.978, 15.435], [1.988, 0.136, 15.458], [7.485, 0.216, 14.597], [3.333, 9.411, 22.108], [5.412, 2.256, 18.667], [5.135, 7.212, 18.013], [6.833, 5.532, 23.602], [0.1, 9.293, 14.12], [8.583, 8.298, 21.834], [-0.156, 9.943, 20.051], [8.723, 0.398, 19.258], [5.082, 3.047, 21.83], [-0.16, 5.532, 23.605], [1.579, 1.573, 23.217], [3.244, 1.643, 19.708], [5.014, 0.442, 19.486], [4.855, 5.942, 16.361], [0.044, 7.569, 16.038], [-0.166, 9.413, 22.11], [-0.173, 0.278, 23.585], [8.585, 6.83, 23.23], [9.771, 7.424, 14.11], [6.832, 4.165, 22.127], [1.329, 4.922, 17.933], [3.33, 2.721, 23.646], [-0.163, 7.976, 23.644], [6.233, 7.796, 14.256], [5.082, 7.766, 15.513], [8.572, 6.091, 19.745], [0.96, 0.656, 13.71], [0.556, 5.851, 14.17], [10.124, 3.911, 13.879], [3.363, 3.422, 14.037], [5.847, 9.193, 13.239], [7.062, 6.94, 19.802], [6.573, 4.374, 19.948], [1.574, 2.709, 14.252], [0.481, 2.242, 9.957], [4.42, 1.882, 14.794], [8.31, 1.603, 15.294], [3.758, 3.138, 18.763], [4.696, 4.618, 18.083], [7.366, 2.118, 16.638], [7.94, 7.871, 14.583], [8.612, 4.931, 18.376], [9.192, 10.0, 17.572], [1.663, 9.551, 17.874], [1.333, 5.779, 16.062], [3.216, 4.324, 20.009], [-0.087, 4.117, 16.057]]}, "run_times": ["melt and quench of 2 cells with the learned potential PET-MAD, 64 runs (168 atoms): 2,109 to 6,136 s each on 4 vCPUs (AMD EPYC, Intel Xeon).", "r²SCAN relaxation, 128 runs (168 atoms): 109 to 1,569 s each on 16 vCPUs (AMD EPYC, Intel Xeon).", "HSE06 single point, 4 runs (168 atoms): 424 to 1,477 s each on 16 vCPUs (AMD EPYC, Intel Xeon)."]}